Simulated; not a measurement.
{"formula": "La2Fe5B4", "space_group": "Fmmm", "property": "relaxed structure and formation energy", "method": {"name": "r²SCAN", "program": "dft", "known_error": "On magnetic metals in our tests, it missed measured formation enthalpies by 0.08 eV per atom and volumes by 2% on average. Its competing phases and elements may have used any of our builds. Put on one zero, their energies agreed within 0.13 meV per atom in nine of ten, but about one magnetic run in fifty ended in another state."}, "notes": ["A learned potential took the relaxation's first steps, and DFT finished it. No distortion of lower symmetry was looked for, except any that an order of spins or orbitals brings, so the crystal may be unstable against one.", "The hull is built from a list of measured and predicted phases of these elements, in the same method. Most of those were relaxed by a learned potential and then loosely by DFT, which in a few left the potential's cell as it was.", "In our tests the cohesive energies of 22 transition metals missed by 0.4 eV per atom on average, and a compound carries its elements' errors in proportion.", "The states at the Fermi level are averaged over about 0.1 eV.", "A label such as Fe1 counts that element's sites, in the structure's order.", "r²SCAN puts the magnetic metals Cr, Fe and Co too low in energy beside many of their compounds, so one that has been made can seem unstable, most of all where that element is among its competing phases. In our tests, the formation energies of CoSb, Co₂P, Zr₂Co, HfCo₂, FeGe, FeSi and Cr₃Si lay about 0.1 to 0.2 eV per atom above measured ones, but those of Pt's alloys with Cr or Fe (CrPt₃, FePt, FePt₃ and Fe₃Pt) lay about as far below.", "r²SCAN can give a metal moments that are too large, or that the real one lacks, and can choose the wrong order."], "values": {"formation_energy_eV_per_atom": -0.179, "energy_above_hull_meV_per_atom": 104, "cohesive_energy_eV_per_atom": 5.27, "band_gap_eV": 0.0, "states_at_fermi_level_per_eV_per_atom": 0.3, "unenhanced_sommerfeld_coefficient_mJ_per_K2_per_mol_of_atoms": 0.71, "density_g_per_cm3": 7.05, "volume_Å3_per_atom": 12.85, "magnetic_order": "ferrimagnetic", "kind_of_order_is_decided_in_this_method": true, "net_moment_μB_per_formula_unit": 5.11, "dimensions_of_bonding": 3, "is_polar": false, "nearest_neighbours_Å": {"Fe–B": 2.02, "La–B": 2.89}, "neighbours": {"La": "8 B (2 at 2.89, 4 at 3.10 and 2 at 3.29 Å), 10 Fe (4 at 2.99, 2 at 3.10 and 4 at 3.24 Å) and 3 La (1 at 3.29 and 2 at 3.42 Å)", "Fe1": "4 B at 2.18 Å, 4 Fe at 2.79 Å and 4 La at 3.10 Å", "Fe2": "4 B at 2.12 Å, 6 Fe (2 at 2.62, 2 at 2.74 and 2 at 2.79 Å) and 4 La at 3.24 Å", "Fe3": "4 B at 2.02 Å, 4 Fe (2 at 2.62 and 2 at 2.74 Å) and 4 La at 2.99 Å", "B": "5 Fe (2 at 2.02, 2 at 2.12 and 1 at 2.18 Å) and 3 La (1 at 2.89 and 2 at 3.10 Å)"}, "lowest_mixture_of_other_formulas": [{"formula": "LaB4", "space_group": "P4/mbm", "share_of_atoms": 0.455, "formation_energy_eV_per_atom": -0.623, "structure_is_from": "the Materials Project"}, {"formula": "Fe", "share_of_atoms": 0.455}, {"formula": "La", "share_of_atoms": 0.091}], "energy_above_that_mixture_meV_per_atom": 104}, "structure": {"cell": {"a": 5.248, "b": 9.832, "c": 10.959}, "sites": [["La", "8i", 0, 0, 0.3498], ["Fe", "4a", 0, 0, 0], ["Fe", "8e", 0.25, 0.25, 0], ["Fe", "8f", 0.25, 0.25, 0.25], ["B", "16m", 0, 0.1664, 0.1319]], "relaxed_in": "r²SCAN", "before_relaxation": {"source": "a calculated one from the Alexandria database", "space_group": "Fmmm", "cell": {"a": 5.112, "b": 9.919, "c": 10.765}, "sites": [["La", "8i", 0, 0, 0.3536], ["Fe", "4a", 0, 0, 0], ["Fe", "8e", 0.25, 0.25, 0], ["Fe", "8f", 0.25, 0.25, 0.25], ["B", "16m", 0, 0.1599, 0.131]]}}, "notes_on_the_results": {"notes": ["The formation energy is relative to double hcp La, ferromagnetic bcc Fe and α-rhombohedral B.", "Another structure of this formula, one built by analogy with a form of La₂Ni₅B₄, in space group C2/m, lies 6 meV per atom below the crystal. That structure has a formation energy of −0.185 eV per atom and 13.3 Å³ per atom, and is listed with 11 atoms in its primitive cell. On its own mesh of k-points, that structure's gap is zero in r²SCAN."]}, "run_times": {"relaxation_and_ground_state": ["The learned potential PET-OMat, first guess at the structure, which DFT may not use (11 atoms): 9 s on 4 vCPUs (AMD EPYC).", "r²SCAN single point (11 atoms, 96 k-points, spin-polarised): 2.7 min on 4 vCPUs (AMD EPYC).", "r²SCAN relaxation, 4 runs (spin-polarised): from 22 s (11 atoms, 256 k-points, 6 steps) to 43 s (22 atoms, 144 k-points, 6 steps) on 16 vCPUs (AMD EPYC), summing to 1.9 min.", "r²SCAN single point, 6 runs (11 atoms, 320 k-points, light settings): from 16 s to 77 s (spin-polarised) on 4 vCPUs (AMD EPYC), summing to 3.6 min.", "r²SCAN single point, 17 runs (spin-polarised): from 8 s (11 atoms, 7×7×7 k-mesh, light settings) to 44 s (22 atoms, 384 k-points) on 16 vCPUs (AMD EPYC), summing to 6.1 min.", "r²SCAN relaxation, with its SCF unconverged (11 atoms, 256 k-points, spin-polarised, 1 step): 2.1 min on 16 vCPUs (AMD EPYC).", "r²SCAN relaxation (11 atoms, 256 k-points, spin-polarised, 10 steps): 11 min on 16 vCPUs (AMD EPYC).", "r²SCAN single point with band energies (11 atoms, 768 k-points, bands at 298 k-points, spin-polarised): 29 s on 16 vCPUs (AMD EPYC).", "Together these used 6.3 vCPU-hours."]}}